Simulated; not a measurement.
{"formula": "NaPdNp2S4", "space_group": "Cmcm", "property": "plasma frequency and Fermi velocity", "method": {"name": "r²SCAN", "program": "The DFT code and BoltzTraP2 26.3.1", "known_error": "In our tests on 28 metals, its plasma frequencies missed the measured ones by 13% in the median and were mostly too high, most of all in the magnets Fe and FeSn, at 1.7 and 2.6 times the measured."}, "notes": ["BoltzTraP2 interpolated the bands from 1840 irreducible k-points. The sums over the Fermi surface are at 300 K, without spin–orbit coupling. The plasma frequency is Drude's, unscreened. All electrons are taken to have one mean free path λ, which isn't calculated. Correlations that make electrons heavier are left out.", "In reality an actinide's 5f bands are much changed by spin–orbit coupling and by correlation, which are left out, so these figures are only a rough guide wherever those bands reach the Fermi level.", "These are the figures of the magnetic order that is given, and can change much with that order.", "The remaining notes are on the crystal's structure and ground state.", "A partly filled 5f shell has several states in r²SCAN, and a calculation can end in one that is up to 0.1 eV per atom above the lowest, with another gap and another ranking of the magnetic orders. In our tests, r²SCAN's volumes for metals with moments on uranium, plutonium or americium ran from 6% too small to 15% too large.", "The ground state's moments on neptunium are the spins alone, without the orbital moments that spin–orbit coupling brings. The real moments on neptunium, and their order, may be quite different, and in many such metals they vanish.", "DFT can miss strong correlation in the 5f bands of neptunium, so the real states at the Fermi level may be quite different.", "r²SCAN can give a metal moments that are too large, or that the real one lacks, and can choose the wrong order."], "structure": {"cell": {"a": 4.016, "b": 13.215, "c": 13.818}, "sites": [["Na", "4c", 0, 0.1123, 0.25], ["Pd", "4c", 0, 0.8403, 0.25], ["Np", "8f", 0, 0.3665, 0.069], ["S", "4a", 0, 0, 0], ["S", "4c", 0, 0.448, 0.25], ["S", "8f", 0, 0.2712, 0.6089]], "relaxed_in": "r²SCAN", "starting_structure": "a calculated one from the Alexandria database"}, "values": {"plasma_frequency_eV": 0.76, "rms_fermi_velocity_1e5_m_per_s": 1.3, "resistivity_times_mean_free_path_1e-16_ohm_m2": 123, "lowest_plasma_frequency_eV": 0.3, "highest_plasma_frequency_eV": 1.09, "resistivity_times_mean_free_path_along_best_axis_1e-16_ohm_m2": 65.5, "resistivity_times_mean_free_path_along_worst_axis_1e-16_ohm_m2": 578, "spin_polarisation_of_current_percent": 87}, "ground_state": {"method": "r²SCAN", "program": "dft", "energy_above_hull_meV_per_atom": 56, "magnetic_order": "ferromagnetic"}, "notes_on_the_results": {"notes": ["The plasma frequency is 1.09 eV along a, 0.69 along c and 0.30 along b, with a root mean square of 0.76.", "The resistivity times λ is 65.5 × 10⁻¹⁶ Ω m² along a, 137 along c and 578 along b, with a harmonic mean of 123.", "The mean plasma frequency is 0.74 eV for the majority spin and 0.19 eV for the minority spin, which add in squares. In these sums the two spins have 0.28 and 0.02 states per eV and atom, with root-mean-square velocities of 1.31 and 1.16 × 10⁵ m/s. With one relaxation time, the current's spin polarisation is 87%, in favour of the majority spin."]}, "run_times": {"this_property": ["r²SCAN single point with band energies, 14 runs (16 atoms, 288 k-points, spin-polarised): from 7.6 min to 16 min (both of those: bands at 368 k-points) on 16 vCPUs (Intel Xeon), summing to 2.9 h.", "BoltzTraP2, band interpolation and Boltzmann transport, 5 runs (16 atoms, 12 bands): from 3 s (50 irreducible k-points) to 20 s (1,840 irreducible k-points) on 4 vCPUs (Intel Xeon), summing to 33 s.", "Together these used 46 vCPU-hours."]}}